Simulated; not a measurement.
{"formula": "Er5Ir4Si10", "space_group": "P4/mbm", "property": "relaxed structure and formation energy", "method": {"name": "r²SCAN", "program": "our DFT code", "known_error": "On compounds of trivalent lanthanides with 4f in the core in our tests, it missed measured volumes by 1.5% and five formation enthalpies by 0.1 eV per atom on average. Its competing phases and elements may have used any of our builds. Put on one zero, their energies agreed within 0.13 meV per atom in nine of ten, but about one magnetic run in fifty ended in another state."}, "notes": ["A learned potential took the relaxation's first steps, and DFT finished it. No distortion of lower symmetry was looked for, except any that an order of spins or orbitals brings, so the crystal may be unstable against one.", "The values with spin–orbit coupling rest on a further run, with no atom moved. All the others leave it out. The coupling's change in the states at the Fermi level is from a coarse mesh of k-points, which in our tests left it up to 0.06 per eV per atom off.", "The hull is built from a list of measured and predicted phases of these elements, in the same method. Most of those were relaxed by a learned potential and then loosely by DFT, which in a few left the potential's cell as it was.", "The states at the Fermi level are averaged over about 0.1 eV.", "A label such as Er1 counts that element's sites, in the structure's order.", "The formation energy is relative to hcp Er (taken without spin, though weak 5d moments would lower that metal by about 20 meV per atom in r²SCAN with 4f frozen), fcc Ir and diamond Si.", "Our list of phases has no other structure of this formula, so none was compared.", "Er is calculated as trivalent, with its 4f electrons held in the core, so their moment and levels are left out. Its PAW file is pslibrary's, regenerated with an added f projector that was set by agreement with VASP.", "Holding 4f in the core leaves false steps in formation energy from one lanthanide to the next. The energy above the hull mostly cancels these steps. A frozen 4f shell overstates the lanthanides' contraction.", "Its values with spin–orbit coupling are our DFT code's without it, plus the changes that VASP finds in r²SCAN, since our DFT code can't add it with our PAW files that hold 4f electrons in the core."], "values": {"formation_energy_eV_per_atom": -0.958, "energy_above_hull_meV_per_atom": 12, "band_gap_eV": 0.0, "states_at_fermi_level_per_eV_per_atom": 0.35, "unenhanced_sommerfeld_coefficient_mJ_per_K2_per_mol_of_atoms": 0.82, "density_g_per_cm3": 9.43, "volume_Å3_per_atom": 17.48, "magnetic_order_without_4f_moments": "none", "formation_energy_with_spin_orbit_eV_per_atom": -0.949, "band_gap_with_spin_orbit_eV": 0.0, "states_at_fermi_level_with_spin_orbit_per_eV_per_atom": 0.36, "dimensions_of_bonding": 3, "is_polar": false, "nearest_neighbours_Å": {"Si–Si": 2.35, "Ir–Si": 2.37, "Er–Si": 2.85}, "neighbours": {"Er1": "12 Si (8 at 2.88 and 4 at 3.26 Å) and 4 Ir at 3.08 Å", "Er2": "10 Si (4 at 3.16, 4 at 3.19 and 2 at 3.23 Å), 4 Ir at 3.23 Å and 3 Er (2 at 3.71 and 1 at 3.73 Å)", "Er3": "8 Si (2 at 2.85, 4 at 2.94 and 2 at 3.02 Å), 4 Ir at 3.04 Å and 3 Er (2 at 3.71 and 1 at 3.73 Å)", "Ir": "5 Si at 2.37 to 2.49 Å and 5 Er (2 at 3.04, 1 at 3.08 and 2 at 3.23 Å)", "Si1": "1 Si at 2.35 Å, 2 Ir at 2.44 Å and 6 Er (2 at 2.85 and 4 at 3.16 Å)", "Si2": "2 Ir at 2.37 and 2.49 Å, 1 Si at 2.38 Å and 5 Er (2 at 2.94, 2 at 3.19 and 1 at 3.26 Å) [2 more Si at 3.03 Å]", "Si3": "2 Ir at 2.39 Å (124° apart), 4 Si (2 at 2.77 and 2 at 3.03 Å) and 4 Er (2 at 2.88, 1 at 3.02 and 1 at 3.23 Å)"}, "lowest_mixture_of_other_formulas": [{"formula": "Er2IrSi3", "space_group": "P6_3/mmc", "share_of_atoms": 0.553, "formation_energy_eV_per_atom": -1.009, "structure_is_by_analogy": true}, {"formula": "Er2Ir3Si5", "space_group": "Ibam", "share_of_atoms": 0.395, "formation_energy_eV_per_atom": -1.043, "structure_is_by_analogy": true}, {"formula": "Si", "share_of_atoms": 0.053}], "energy_above_that_mixture_meV_per_atom": 12}, "structure": {"cell": {"a": 12.543, "c": 4.222}, "sites": [["Er", "2a", 0, 0, 0], ["Er", "4h", 0.1148, 0.6148, 0.5], ["Er", "4h", 0.3253, 0.8253, 0.5], ["Ir", "8i", 0.0199, 0.2448, 0], ["Si", "4g", 0.4336, 0.9336, 0], ["Si", "8i", 0.1642, 0.7986, 0], ["Si", "8j", 0.0028, 0.1564, 0.5]], "relaxed_in": "r²SCAN", "before_relaxation": {"source": "a calculated one from the Materials Project", "space_group": "P4/mbm", "cell": {"a": 12.617, "c": 4.246}, "sites": [["Er", "2a", 0, 0, 0], ["Er", "4h", 0.1159, 0.6159, 0.5], ["Er", "4h", 0.3249, 0.8249, 0.5], ["Ir", "8i", 0.0205, 0.2459, 0], ["Si", "4g", 0.4345, 0.9345, 0], ["Si", "8i", 0.164, 0.7995, 0], ["Si", "8j", 0.0038, 0.1561, 0.5]]}}, "notes_on_the_results": {"notes": ["The relaxed crystal is itself among the listed phases, one from the Materials Project, and the Materials Project or the COD lists a sample in its space group.", "No lower state came from starting with parallel or opposed spins."]}, "run_times": {"relaxation_and_ground_state": ["The learned potential PET-OMat, first guess at the structure, which DFT may not use (38 atoms): 9 s on 4 vCPUs (AMD EPYC).", "Our DFT code, r²SCAN single point, 2 runs (38 atoms): 28 s (48 k-points, light settings) and 49 s (16 k-points, spin-polarised) on 4 vCPUs (AMD EPYC).", "Our DFT code, r²SCAN single point, 10 runs: from 10 s (38 atoms, 81 k-points, light settings) to 48 s (76 atoms, 24 k-points, spin-polarised, light settings) on 16 vCPUs, summing to 4.3 min.", "Our DFT code, r²SCAN relaxation (38 atoms, 81 k-points, 5 steps): 29 s on 16 vCPUs (AMD EPYC).", "Our DFT code, r²SCAN single point with band energies (38 atoms, 80 k-points, bands at 63 k-points): 36 s on 16 vCPUs (AMD EPYC)."]}}